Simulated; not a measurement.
{"formula": "LiYF4", "space_group": "I4_1/a", "property": "a U for most anions' p and metals' d shells, and the gap", "method": {"name": "ACBN0, starting from the crystal as relaxed in r²SCAN", "program": "Octopus 16.4; Quantum ESPRESSO 7.5", "run_in": "PBEsol+U by ACBN0", "as_run": ["Octopus calculated a U, less its J, for each shell below, from its own orbitals and occupations by ACBN0, self-consistently in PBEsol, without spin or spin–orbit coupling and with no atom moved."], "by_quantity": ["band gap: PBEsol with ACBN0's U's"], "in_general": "ACBN0 gives most anions' p shells and most metals' filled or filling d shells a U, from their Hartree–Fock energy, self-consistently in PBEsol without spin–orbit coupling. Its orbitals aren't orthogonalised, which can change gaps by 1 eV. A magnet starts from its ground state's order, and its orbitals' states aren't searched. On 67 crystals, four magnetic, our tests missed measured gaps by 0.5 eV on average, and by up to 2.4. Octopus calculates the U's and the bands, and Quantum ESPRESSO checks the gap with the same U's. Our own scripts read the gaps from them."}, "notes": ["Octopus calculated a U, less its J, for each shell below, from its own orbitals and occupations by ACBN0, self-consistently in PBEsol, without spin or spin–orbit coupling and with no atom moved.", "Hubbard U: Y 4d 0.17 and F 2p 11.58 eV. No other shell gets one. A state counts towards a U by its share on that shell, so the U is smaller, often by half, where the shell's band mixes with another.", "The band edges were sought on the k-mesh, and at the ground state's own edges and nearest valleys."], "values": {"band_gap_by_ACBN0_in_eV": 12.08, "mean_U_of_the_most_electronegative_anion's_p_shell_by_ACBN0_in_eV": 11.6}, "structure": {"origin_choice": 2, "cell": {"a": 5.158, "c": 10.728}, "sites": [["Li", "4a", 0, 0.25, 0.125], ["Y", "4b", 0, 0.25, 0.625], ["F", "16f", 0.1636, 0.0306, 0.7941]], "relaxed_in": "r²SCAN", "starting_structure": "a measured one from the Crystallography Open Database"}, "notes_on_the_results": {"notes": ["Band gap: those U's give 12.08 eV (Quantum ESPRESSO, which checks it, gives 12.14 eV). It is indirect, and the least direct one is 12.15 eV. In plain PBEsol, on the same structure, the gap is 7.97 eV."]}, "run_times": {"this_calculation": ["Octopus, PBEsol ACBN0 self-consistent DFT+U ground state with a second run without U (12 atoms, 4×4×4 k-mesh, 38×30×38 real-space grid): 22 min on 16 vCPUs (AMD EPYC)."]}}